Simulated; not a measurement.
{"pair": "Sn–Pb", "atomic_numbers": [50, 82], "series": ["Short-range repulsion between Sn and another atom", "Short-range repulsion between Pb and another atom"], "about": "The energy of two neutral atoms as they're pushed together, over that of the separate atoms in the same method. It sets how an ion scatters and slows in plasma etching, sputtering and implantation. Each value is that of the lowest electronic state found with the nuclei at rest. A real collision can be too fast to stay in that state, and can eject electrons, and in a solid the neighbours change the last few eV.", "method": "All-electron calculations in PySCF, spin-unrestricted, with scalar relativity (spin-free X2C), Gaussian nuclei, density fitting and no spin–orbit coupling. The basis is Dyall's uncontracted all-electron triple-zeta one, to which we added even-tempered diffuse functions, and d and f functions in its gaps. It has no counterpoise correction. Of the functionals, r²SCAN is the main one, and only ωB97M-V has a term for dispersion.", "search": "At each distance r²SCAN searched the spins and the numbers of filled σ, π, δ and φ orbitals, in the like double-zeta basis, with real orbitals and the symmetry C2v. It moved one electron at a time, tried the neighbouring distances' configurations and orbitals, and tried opposite spins on the two atoms. The other methods ranked up to twelve of its configurations within 2 eV of its lowest, in that basis. Its own lowest few and each of theirs were then run in the triple-zeta basis, where each method gives its lowest. They all start from r²SCAN's orbitals, so they can miss a state that it puts higher or lacks, as where Hartree–Fock would part the two spins further, or slide into another of the same symmetry. No solution's stability was tested, so one may be a saddle point, and too high. For each free atom, up to eight within 2 eV were run in every method. A d-block atom was also run from every high-spin filling of its s and d orbitals, and of their hybrids. Under about 100 eV, Hartree–Fock then made a like search of its own for the pair, and gives the lower of its two results. MP2 and CCSD(T) weren't run on that search's states.", "correlated_methods": "CCSD(T) is unrestricted MP2 in the triple-zeta basis, plus the difference between CCSD(T) and MP2 in the double-zeta one, without its highest empty orbitals. For the pair it's the lowest over the configurations that are lowest in r²SCAN, ωB97M-V or MP2. A run with an amplitude over 0.6 has broken down, and isn't counted, for the pair or for an atom. CCSD(T) also needs the same Hartree–Fock determinant in both bases. So under 100 eV it isn't given where a jump in the difference between their MP2 correlation energies suggests otherwise, as at about 0.2% of points. MP2 and CCSD(T) correlate the outer 28 of the 132 electrons, and are given only at distances where a gap still lies between those and the rest. In MP2 tests of four heavy pairs that freeze shallow shells, that raised the repulsion by up to 4% at 20 to 110 eV, and by up to 16% at a few eV.", "formulas": "ZBL, Kr–C and Molière aren't calculations of this pair. They're the general screened Coulomb formulas that simulators of sputtering and implantation use, with the last two on Firsov's screening length, as in SDTrimSP's manual (Mutzke et al., report IPP 2019-02).", "numerical_checks": "A sample of 89 pairs was searched again, about twice as widely. Atoms with open d shells are the hardest to search, and there is one such atom in 39 of those pairs, and two in 14. Of the sample's 1845 distances, the second search was over 0.05 eV lower at 5 (at worst by 0.08 eV, for Mg–La at 2.2 Å, or 4% of its energy of 2.11 eV), and the first at 4 (at worst by 0.12 eV, for Br–Zr at 2 Å, or 7.1% of its energy of -1.67 eV). At 24 test geometries of 12 pairs, a much finer grid, exact integrals on the same density, and dropping fewer nearly dependent functions each moved r²SCAN's repulsion by at most 0.004 eV, and at most 0.7%.", "lab_check": "This sort of pair hasn't been checked against measurements, which we have only for pairs of noble gases. Pairs of noble gases missed our check against 26 curves of 14 pairs, which were fitted to the scattering of fast beams between 1954 and 1974, and mostly come from one review (Leonas, Sov. Phys. Usp. 15, 266 (1973)). At the middles of those curves, from 0.4 to 78 eV, r²SCAN's closest approach is off by a mean 5.4% (the mark was 5%, the signed mean is +3.7% and the worst 13%), CCSD(T)'s by 5.4% and the ZBL formula's by 9.7%. In its changes between pairs, of a mean 0.61 Å, r²SCAN is off by 21% (the mark was a third), with the right sign in 219 of the 222 over 0.1 Å.", "doubts": ["All the methods lack spin–orbit coupling, which is strong in Pb. In rough tests of six pairs with W, Pt, Pb or Bi (smeared r²SCAN without spin, in the double-zeta basis), it raised the repulsion by 8 to 48% at 2 to 5 eV, and moved it by up to 5% near 35 eV, and by at most 0.6% over 200 eV. So the last few eV are probably too low, and the free atom's spin needn't be the real one's."], "free_atoms_in_r²SCAN": {"Sn": {"spin": 2, "highest_filled_level_eV": -4.41}, "Pb": {"spin": 2, "highest_filled_level_eV": -4.2}}, "energies_eV": [{"distance_Å": 0.4, "r²SCAN": 8873.2, "LDA": 8849.5, "PBE0": 8867.2, "ωB97M-V": 8872.3, "Hartree–Fock": 8885.7, "ZBL": 9708.5, "Kr–C": 8371.6, "Molière": 10189.1}, {"distance_Å": 0.45, "r²SCAN": 6225.6, "LDA": 6205.6, "PBE0": 6221.2, "ωB97M-V": 6225.5, "Hartree–Fock": 6238.4, "ZBL": 6830.2, "Kr–C": 5810.0, "Molière": 7344.0}, {"distance_Å": 0.5, "r²SCAN": 4524.6, "LDA": 4507.1, "PBE0": 4521.2, "ωB97M-V": 4525.0, "Hartree–Fock": 4538.5, "ZBL": 4916.0, "Kr–C": 4124.4, "Molière": 5372.4}, {"distance_Å": 0.6, "r²SCAN": 2554.3, "LDA": 2540.3, "PBE0": 2552.5, "ωB97M-V": 2556.1, "Hartree–Fock": 2570.2, "ZBL": 2684.7, "Kr–C": 2192.2, "Molière": 2967.8}, {"distance_Å": 0.7, "r²SCAN": 1485.8, "LDA": 1474.3, "PBE0": 1484.5, "ωB97M-V": 1487.6, "Hartree–Fock": 1500.4, "ZBL": 1545.8, "Kr–C": 1228.6, "Molière": 1689.2}, {"distance_Å": 0.8, "r²SCAN": 894.9, "LDA": 886.3, "PBE0": 894.1, "ωB97M-V": 896.6, "Hartree–Fock": 905.8, "ZBL": 926.1, "Kr–C": 714.8, "Molière": 981.9}, {"distance_Å": 0.9, "r²SCAN": 560.9, "LDA": 554.0, "PBE0": 560.3, "ωB97M-V": 562.1, "Hartree–Fock": 569.4, "MP2": 563.3, "CCSD(T)": 564.9, "ZBL": 572.7, "Kr–C": 427.1, "Molière": 580.0}, {"distance_Å": 1.0, "r²SCAN": 356.7, "LDA": 350.7, "PBE0": 356.2, "ωB97M-V": 357.7, "Hartree–Fock": 365.1, "MP2": 357.4, "CCSD(T)": 359.4, "ZBL": 363.9, "Kr–C": 260.2, "Molière": 346.8}, {"distance_Å": 1.1, "r²SCAN": 227.3, "LDA": 222.5, "PBE0": 226.9, "ωB97M-V": 227.9, "Hartree–Fock": 233.6, "MP2": 227.3, "CCSD(T)": 228.8, "ZBL": 236.8, "Kr–C": 160.8, "Molière": 209.5}, {"distance_Å": 1.2, "r²SCAN": 145.5, "LDA": 141.7, "PBE0": 145.2, "ωB97M-V": 145.9, "Hartree–Fock": 150.3, "MP2": 144.9, "CCSD(T)": 146.2, "ZBL": 157.4, "Kr–C": 100.5, "Molière": 127.6}, {"distance_Å": 1.3, "r²SCAN": 93.64, "LDA": 90.51, "PBE0": 93.51, "ωB97M-V": 93.98, "Hartree–Fock": 97.6, "MP2": 92.82, "CCSD(T)": 93.93, "ZBL": 106.6, "Kr–C": 63.34, "Molière": 78.28}, {"distance_Å": 1.4, "r²SCAN": 60.54, "LDA": 57.9, "PBE0": 60.51, "ωB97M-V": 60.86, "Hartree–Fock": 64.04, "MP2": 59.62, "CCSD(T)": 60.62, "ZBL": 73.53, "Kr–C": 40.21, "Molière": 48.3}, {"distance_Å": 1.5, "r²SCAN": 39.17, "LDA": 36.87, "PBE0": 39.21, "ωB97M-V": 39.48, "Hartree–Fock": 42.4, "MP2": 38.23, "CCSD(T)": 39.16, "ZBL": 51.51, "Kr–C": 25.67, "Molière": 29.96}, {"distance_Å": 1.6, "r²SCAN": 25.2, "LDA": 23.15, "PBE0": 25.28, "ωB97M-V": 25.5, "Hartree–Fock": 28.28, "MP2": 24.31, "CCSD(T)": 25.16, "ZBL": 36.59, "Kr–C": 16.47, "Molière": 18.66}, {"distance_Å": 1.8, "r²SCAN": 9.861, "LDA": 8.153, "PBE0": 9.967, "ωB97M-V": 10.15, "Hartree–Fock": 12.74, "MP2": 9.085, "CCSD(T)": 9.807, "ZBL": 19.14, "Kr–C": 6.858, "Molière": 7.324}, {"distance_Å": 2.0, "r²SCAN": 3.091, "LDA": 1.617, "PBE0": 3.193, "ωB97M-V": 3.365, "Hartree–Fock": 5.536, "MP2": 2.427, "CCSD(T)": 3.016, "ZBL": 10.4, "Kr–C": 2.893, "Molière": 2.911}, {"distance_Å": 2.2, "r²SCAN": -0.105, "LDA": -1.114, "PBE0": 0.02, "ωB97M-V": 0.193, "Hartree–Fock": 1.893, "MP2": -0.362, "CCSD(T)": 0.092, "ZBL": 5.816, "Kr–C": 1.233, "Molière": 1.168}, {"distance_Å": 2.4, "r²SCAN": -1.611, "LDA": -2.497, "PBE0": -1.482, "ωB97M-V": -1.266, "Hartree–Fock": 0.285, "MP2": -1.632, "CCSD(T)": -1.438, "ZBL": 3.321, "Kr–C": 0.53, "Molière": 0.473}], "closest_approach": {"about": "The turning point of a head-on collision with that energy in the centre-of-mass frame, by interpolating each method's energies.", "values": [{"energy_eV": 1, "distance_Å": {"r²SCAN": 2.113, "LDA": 2.033, "PBE0": 2.121, "ωB97M-V": 2.133, "Hartree–Fock": 2.28, "MP2": 2.082, "CCSD(T)": 2.122, "ZBL": 2.846, "Kr–C": 2.249, "Molière": 2.234}, "formulas'_errors_in_%_of_r²SCAN's_distance": {"ZBL": 34.7, "Kr–C": 6.5, "Molière": 5.8}, "of_the_methods_but_Hartree–Fock": {"spread_in_%_of_r²SCAN's_distance": 4.7, "against_ZBL": "all stop the atoms closer together"}}, {"energy_eV": 3, "distance_Å": {"r²SCAN": 2.004, "LDA": 1.94, "PBE0": 2.009, "ωB97M-V": 2.017, "Hartree–Fock": 2.124, "MP2": 1.974, "CCSD(T)": 2.001, "ZBL": 2.437, "Kr–C": 1.992, "Molière": 1.993}, "formulas'_errors_in_%_of_r²SCAN's_distance": {"ZBL": 21.6, "Kr–C": -0.6, "Molière": -0.5}, "of_the_methods_but_Hartree–Fock": {"spread_in_%_of_r²SCAN's_distance": 3.8, "against_ZBL": "all stop the atoms closer together"}}, {"energy_eV": 10, "distance_Å": {"r²SCAN": 1.797, "LDA": 1.764, "PBE0": 1.799, "ωB97M-V": 1.803, "Hartree–Fock": 1.861, "MP2": 1.782, "CCSD(T)": 1.796, "ZBL": 2.013, "Kr–C": 1.713, "Molière": 1.733}, "formulas'_errors_in_%_of_r²SCAN's_distance": {"ZBL": 12.0, "Kr–C": -4.7, "Molière": -3.6}, "of_the_methods_but_Hartree–Fock": {"spread_in_%_of_r²SCAN's_distance": 2.2, "against_ZBL": "all stop the atoms closer together"}}, {"energy_eV": 30, "distance_Å": {"r²SCAN": 1.561, "LDA": 1.545, "PBE0": 1.561, "ωB97M-V": 1.563, "Hartree–Fock": 1.585, "MP2": 1.554, "CCSD(T)": 1.561, "ZBL": 1.66, "Kr–C": 1.465, "Molière": 1.5}, "formulas'_errors_in_%_of_r²SCAN's_distance": {"ZBL": 6.3, "Kr–C": -6.1, "Molière": -3.9}, "of_the_methods_but_Hartree–Fock": {"spread_in_%_of_r²SCAN's_distance": 1.2, "against_ZBL": "all stop the atoms closer together"}}, {"energy_eV": 100, "distance_Å": {"r²SCAN": 1.285, "LDA": 1.278, "PBE0": 1.285, "ωB97M-V": 1.286, "Hartree–Fock": 1.294, "MP2": 1.283, "CCSD(T)": 1.286, "ZBL": 1.317, "Kr–C": 1.201, "Molière": 1.25}, "formulas'_errors_in_%_of_r²SCAN's_distance": {"ZBL": 2.5, "Kr–C": -6.5, "Molière": -2.7}, "of_the_methods_but_Hartree–Fock": {"spread_in_%_of_r²SCAN's_distance": 0.6, "against_ZBL": "all stop the atoms closer together"}}, {"energy_eV": 300, "distance_Å": {"r²SCAN": 1.038, "LDA": 1.034, "PBE0": 1.038, "ωB97M-V": 1.039, "Hartree–Fock": 1.044, "MP2": 1.039, "CCSD(T)": 1.04, "ZBL": 1.044, "Kr–C": 0.971, "Molière": 1.029}, "formulas'_errors_in_%_of_r²SCAN's_distance": {"ZBL": 0.6, "Kr–C": -6.5, "Molière": -0.9}, "of_the_methods_but_Hartree–Fock": {"spread_in_%_of_r²SCAN's_distance": 0.5, "against_ZBL": "all stop the atoms closer together"}}, {"energy_eV": 1000, "distance_Å": {"r²SCAN": 0.777, "LDA": 0.776, "PBE0": 0.777, "ωB97M-V": 0.778, "Hartree–Fock": 0.78, "ZBL": 0.785, "Kr–C": 0.737, "Molière": 0.797}, "formulas'_errors_in_%_of_r²SCAN's_distance": {"ZBL": 0.9, "Kr–C": -5.2, "Molière": 2.5}, "of_the_methods_but_Hartree–Fock": {"spread_in_%_of_r²SCAN's_distance": 0.3, "against_ZBL": "all stop the atoms closer together"}}, {"energy_eV": 3000, "distance_Å": {"r²SCAN": 0.571, "LDA": 0.57, "PBE0": 0.571, "ωB97M-V": 0.571, "Hartree–Fock": 0.572, "ZBL": 0.581, "Kr–C": 0.549, "Molière": 0.598}, "formulas'_errors_in_%_of_r²SCAN's_distance": {"ZBL": 1.7, "Kr–C": -3.8, "Molière": 4.8}, "of_the_methods_but_Hartree–Fock": {"spread_in_%_of_r²SCAN's_distance": 0.2, "against_ZBL": "all stop the atoms closer together"}}]}, "momentum_transfer_cross_section": {"about": "The classical scattering integral of 1 − cos θ over the impact area, at that energy in the centre-of-mass frame, by our own quadrature. A calculated curve counts only where it's positive, so the pair's attraction is left out. The nuclear stopping is the energy that the moving atom loses to one at rest, integrated over the impact area, and so is that area times half its loss in a head-on collision. It's for the elements' mean masses, and leaves out electronic stopping.", "values": [{"energy_eV": 100, "area_Å²": {"r²SCAN": 5.87, "LDA": 5.8, "PBE0": 5.87, "ωB97M-V": 5.88, "Hartree–Fock": 5.96, "MP2": 5.85, "CCSD(T)": 5.87, "ZBL": 6.24, "Kr–C": 5.1, "Molière": 5.46}, "formulas'_errors_in_%_of_r²SCAN's_area": {"ZBL": 6.3, "Kr–C": -13.2, "Molière": -7.1}, "nuclear_stopping": {"Sn on Pb": {"energy_in_the_laboratory_eV": 157, "eV_Å²": {"r²SCAN": 428.0, "ZBL": 455.0}}, "Pb on Sn": {"energy_in_the_laboratory_eV": 275, "eV_Å²": {"r²SCAN": 747.0, "ZBL": 794.0}}}}, {"energy_eV": 300, "area_Å²": {"r²SCAN": 3.92, "LDA": 3.89, "PBE0": 3.92, "ωB97M-V": 3.93, "Hartree–Fock": 3.96, "MP2": 3.92, "CCSD(T)": 3.93, "ZBL": 3.99, "Kr–C": 3.41, "Molière": 3.78}, "formulas'_errors_in_%_of_r²SCAN's_area": {"ZBL": 1.6, "Kr–C": -13.0, "Molière": -3.7}, "nuclear_stopping": {"Sn on Pb": {"energy_in_the_laboratory_eV": 472, "eV_Å²": {"r²SCAN": 857.0, "ZBL": 871.0}}, "Pb on Sn": {"energy_in_the_laboratory_eV": 824, "eV_Å²": {"r²SCAN": 1500.0, "ZBL": 1520.0}}}}, {"energy_eV": 1000, "area_Å²": {"r²SCAN": 2.3, "LDA": 2.28, "PBE0": 2.29, "ωB97M-V": 2.3, "Hartree–Fock": 2.31, "ZBL": 2.31, "Kr–C": 2.03, "Molière": 2.34}, "formulas'_errors_in_%_of_r²SCAN's_area": {"ZBL": 0.7, "Kr–C": -11.4, "Molière": 2.1}, "nuclear_stopping": {"Sn on Pb": {"energy_in_the_laboratory_eV": 1573, "eV_Å²": {"r²SCAN": 1670.0, "ZBL": 1680.0}}, "Pb on Sn": {"energy_in_the_laboratory_eV": 2745, "eV_Å²": {"r²SCAN": 2920.0, "ZBL": 2940.0}}}}, {"energy_eV": 3000, "area_Å²": {"r²SCAN": 1.28, "LDA": 1.28, "PBE0": 1.28, "ωB97M-V": 1.28, "Hartree–Fock": 1.29, "ZBL": 1.31, "Kr–C": 1.17, "Molière": 1.38}, "formulas'_errors_in_%_of_r²SCAN's_area": {"ZBL": 2.2, "Kr–C": -9.0, "Molière": 7.8}, "nuclear_stopping": {"Sn on Pb": {"energy_in_the_laboratory_eV": 4719, "eV_Å²": {"r²SCAN": 2800.0, "ZBL": 2870.0}}, "Pb on Sn": {"energy_in_the_laboratory_eV": 8236, "eV_Å²": {"r²SCAN": 4900.0, "ZBL": 5000.0}}}}]}, "electronic_states": {"about": "In r²SCAN. The screening is the energy as a share of the bare nuclei's repulsion. The spin is the excess of electrons with one spin over those with the other, or 2S. Where S² is well over S(S + 1), the determinant mixes several spin states, and its spin needn't be the true ground state's. Other methods' spins are given where their lowest configuration's differs. A dipole is positive if the second atom's end is. The next configuration's energy is over the lowest's, and is given only where one that was run lies within 1 eV. It has to differ in its numbers of σ, π, δ or φ electrons, or of doubly filled orbitals.", "values": [{"distance_Å": 0.4, "screening": 0.0601, "electrons": "46 σ, 54 π, 24 δ, 8 φ", "spin": 2, "S²": 2.01, "highest_filled_level_eV": -4.21, "dipole_D": -2.1, "next_configuration_eV": 0.54, "starts_tried": 20}, {"distance_Å": 0.45, "screening": 0.0475, "electrons": "46 σ, 53 π, 25 δ, 8 φ", "spin": 2, "S²": 2.01, "highest_filled_level_eV": -3.58, "dipole_D": 0.52, "next_configuration_eV": 0.47, "starts_tried": 21}, {"distance_Å": 0.5, "screening": 0.0383, "electrons": "46 σ, 52 π, 26 δ, 8 φ", "spin": 0, "S²": 1.0, "highest_filled_level_eV": -3.42, "dipole_D": 3.01, "spin_in_other_methods": {"LDA": 2, "PBE0": 2, "ωB97M-V": 2, "Hartree–Fock": 2}, "next_configuration_eV": 0.5, "starts_tried": 21}, {"distance_Å": 0.6, "screening": 0.026, "electrons": "46 σ, 54 π, 25 δ, 7 φ", "spin": 4, "S²": 6.01, "highest_filled_level_eV": -3.89, "dipole_D": 0.44, "spin_in_other_methods": {"Hartree–Fock": 6}, "starts_tried": 25}, {"distance_Å": 0.7, "screening": 0.0176, "electrons": "46 σ, 56 π, 26 δ, 4 φ", "spin": 2, "S²": 2.01, "highest_filled_level_eV": -2.59, "dipole_D": -0.13, "next_configuration_eV": 0.48, "starts_tried": 23}, {"distance_Å": 0.8, "screening": 0.0121, "electrons": "47 σ, 56 π, 25 δ, 4 φ", "spin": 2, "S²": 2.01, "highest_filled_level_eV": -1.55, "dipole_D": 0.71, "next_configuration_eV": 0.18, "starts_tried": 19}, {"distance_Å": 0.9, "screening": 0.00855, "electrons": "48 σ, 56 π, 24 δ, 4 φ", "spin": 2, "S²": 2.0, "highest_filled_level_eV": -1.74, "dipole_D": 0.6, "next_configuration_eV": 0.69, "starts_tried": 15}, {"distance_Å": 1.0, "screening": 0.00604, "electrons": "48 σ, 56 π, 24 δ, 4 φ", "spin": 0, "S²": 0.0, "highest_filled_level_eV": -3.21, "dipole_D": -1.41, "starts_tried": 8}, {"distance_Å": 1.1, "screening": 0.00424, "electrons": "48 σ, 56 π, 24 δ, 4 φ", "spin": 0, "S²": 0.0, "highest_filled_level_eV": -5.9, "dipole_D": -0.44, "starts_tried": 6}, {"distance_Å": 1.2, "screening": 0.00296, "electrons": "48 σ, 56 π, 24 δ, 4 φ", "spin": 0, "S²": 0.0, "highest_filled_level_eV": -7.03, "dipole_D": -0.02, "starts_tried": 6}, {"distance_Å": 1.3, "screening": 0.00206, "electrons": "48 σ, 56 π, 24 δ, 4 φ", "spin": 0, "S²": 0.0, "highest_filled_level_eV": -6.57, "dipole_D": 0.16, "starts_tried": 6}, {"distance_Å": 1.4, "screening": 0.00144, "electrons": "48 σ, 56 π, 24 δ, 4 φ", "spin": 0, "S²": 0.0, "highest_filled_level_eV": -6.26, "dipole_D": 0.23, "starts_tried": 9}, {"distance_Å": 1.5, "screening": 0.000995, "electrons": "48 σ, 56 π, 24 δ, 4 φ", "spin": 0, "S²": 0.0, "highest_filled_level_eV": -6.03, "dipole_D": 0.24, "starts_tried": 10}, {"distance_Å": 1.6, "screening": 0.000683, "electrons": "48 σ, 56 π, 24 δ, 4 φ", "spin": 0, "S²": 0.0, "highest_filled_level_eV": -5.85, "dipole_D": 0.24, "starts_tried": 10}, {"distance_Å": 1.8, "screening": 0.000301, "electrons": "48 σ, 56 π, 24 δ, 4 φ", "spin": 0, "S²": 0.0, "highest_filled_level_eV": -5.53, "dipole_D": 0.22, "starts_tried": 10}, {"distance_Å": 2.0, "screening": 0.000105, "electrons": "48 σ, 56 π, 24 δ, 4 φ", "spin": 0, "S²": 0.0, "highest_filled_level_eV": -5.26, "dipole_D": 0.21, "spin_in_other_methods": {"Hartree–Fock": 2}, "next_configuration_eV": 0.3, "starts_tried": 25}, {"distance_Å": 2.2, "screening": -3.89e-06, "electrons": "49 σ, 55 π, 24 δ, 4 φ", "spin": 2, "S²": 2.01, "highest_filled_level_eV": -4.89, "dipole_D": 0.27, "spin_in_other_methods": {"MP2": 0, "CCSD(T)": 0}, "next_configuration_eV": 0.32, "starts_tried": 31}, {"distance_Å": 2.4, "screening": -6.55e-05, "electrons": "49 σ, 55 π, 24 δ, 4 φ", "spin": 2, "S²": 2.01, "highest_filled_level_eV": -4.62, "dipole_D": 0.36, "next_configuration_eV": 0.34, "starts_tried": 29}]}, "convergence_with_the_basis": [{"distance_Å": 0.6, "r²SCAN_eV": {"double_zeta": 2593.4, "triple_zeta": 2554.3, "quadruple_zeta": 2540.0}, "triple_over_quadruple_in_%": 0.6}, {"distance_Å": 1.0, "r²SCAN_eV": {"double_zeta": 363.6, "triple_zeta": 356.7, "quadruple_zeta": 355.1}, "triple_over_quadruple_in_%": 0.5}, {"distance_Å": 1.6, "r²SCAN_eV": {"double_zeta": 25.7, "triple_zeta": 25.2, "quadruple_zeta": 25.01}, "triple_over_quadruple_in_%": 0.8}, {"distance_Å": 2.0, "r²SCAN_eV": {"double_zeta": 3.203, "triple_zeta": 3.091, "quadruple_zeta": 3.019}, "triple_over_quadruple_in_%": 2.4}], "against_VASP": {"about": "How close VASP's PAW files can come. These are other runs than those above: r²SCAN without spin and with Fermi smearing of 0.3 eV, for the pair and its atoms, so that both codes treat spin and occupations alike. The values are free energies. VASP had its PBE-made files, a cubic box of 11 Å and the stated cutoff. Its error is against PySCF with all electrons, and includes those of its frozen cores, its overlapping spheres, its cutoff and its box, and that of PySCF's basis. The box's reached 3.5% in tests with Cs, at 3 eV. VASP's error is given as a percentage only where the all-electron repulsion is over 3 eV. A null is a run that didn't converge or finish, as VASP's may not where its spheres overlap far.", "values": [{"distance_Å": 1.1, "all_electrons_eV": 227.4, "VASP_eV": {"Sn and Pb at 400 eV": 79.54, "Sn_d and Pb_d at 400 eV": 104.8, "Sn_sv_GW and Pb_sv_GW at 900 eV": 225.3}, "error_in_%": {"Sn and Pb at 400 eV": -65.0, "Sn_d and Pb_d at 400 eV": -53.9, "Sn_sv_GW and Pb_sv_GW at 900 eV": -1.0}}, {"distance_Å": 1.2, "all_electrons_eV": 145.6, "VASP_eV": {"Sn and Pb at 400 eV": 63.4, "Sn_d and Pb_d at 400 eV": 74.79, "Sn_sv_GW and Pb_sv_GW at 900 eV": 143.3}, "error_in_%": {"Sn and Pb at 400 eV": -56.5, "Sn_d and Pb_d at 400 eV": -48.6, "Sn_sv_GW and Pb_sv_GW at 900 eV": -1.6}}, {"distance_Å": 1.3, "all_electrons_eV": 93.76, "VASP_eV": {"Sn and Pb at 400 eV": 49.63, "Sn_d and Pb_d at 400 eV": 55.37, "Sn_sv_GW and Pb_sv_GW at 900 eV": 92.47}, "error_in_%": {"Sn and Pb at 400 eV": -47.1, "Sn_d and Pb_d at 400 eV": -40.9, "Sn_sv_GW and Pb_sv_GW at 900 eV": -1.4}}, {"distance_Å": 1.4, "all_electrons_eV": 60.66, "VASP_eV": {"Sn and Pb at 400 eV": 37.96, "Sn_d and Pb_d at 400 eV": 41.45, "Sn_sv_GW and Pb_sv_GW at 900 eV": 60.4}, "error_in_%": {"Sn and Pb at 400 eV": -37.4, "Sn_d and Pb_d at 400 eV": -31.7, "Sn_sv_GW and Pb_sv_GW at 900 eV": -0.4}}, {"distance_Å": 1.5, "all_electrons_eV": 39.28, "VASP_eV": {"Sn and Pb at 400 eV": 28.19, "Sn_d and Pb_d at 400 eV": 30.51, "Sn_sv_GW and Pb_sv_GW at 900 eV": 39.33}, "error_in_%": {"Sn and Pb at 400 eV": -28.2, "Sn_d and Pb_d at 400 eV": -22.3, "Sn_sv_GW and Pb_sv_GW at 900 eV": 0.1}}, {"distance_Å": 1.6, "all_electrons_eV": 25.31, "VASP_eV": {"Sn and Pb at 400 eV": 20.17, "Sn_d and Pb_d at 400 eV": 21.67, "Sn_sv_GW and Pb_sv_GW at 900 eV": 25.35}, "error_in_%": {"Sn and Pb at 400 eV": -20.3, "Sn_d and Pb_d at 400 eV": -14.3, "Sn_sv_GW and Pb_sv_GW at 900 eV": 0.2}}, {"distance_Å": 1.8, "all_electrons_eV": 9.884, "VASP_eV": {"Sn and Pb at 400 eV": 8.885, "Sn_d and Pb_d at 400 eV": 9.556, "Sn_sv_GW and Pb_sv_GW at 900 eV": 9.874}, "error_in_%": {"Sn and Pb at 400 eV": -10.1, "Sn_d and Pb_d at 400 eV": -3.3, "Sn_sv_GW and Pb_sv_GW at 900 eV": -0.1}}, {"distance_Å": 2.0, "all_electrons_eV": 2.905, "VASP_eV": {"Sn and Pb at 400 eV": 2.671, "Sn_d and Pb_d at 400 eV": 2.95, "Sn_sv_GW and Pb_sv_GW at 900 eV": 2.881}}, {"distance_Å": 2.2, "all_electrons_eV": -0.33, "VASP_eV": {"Sn and Pb at 400 eV": -0.416, "Sn_d and Pb_d at 400 eV": -0.322, "Sn_sv_GW and Pb_sv_GW at 900 eV": -0.346}}, {"distance_Å": 2.4, "all_electrons_eV": -1.808, "VASP_eV": {"Sn and Pb at 400 eV": -1.838, "Sn_d and Pb_d at 400 eV": -1.809, "Sn_sv_GW and Pb_sv_GW at 900 eV": -1.815}}]}, "run_times": ["a free atom's levels in PySCF, in r²SCAN and then Hartree–Fock, to choose its frozen core, 2 runs (1 atoms): 9 s each on 16 vCPUs (AMD EPYC).", "all-electron runs of a free atom in PySCF: a search of its configurations in r²SCAN, and then LDA, PBE0, ωB97M-V, Hartree–Fock, MP2 and CCSD(T), 2 runs (1 atoms): 31 to 84 s each on 16 vCPUs (AMD EPYC).", "all-electron runs of the pair at each distance in PySCF: a search of its configurations in r²SCAN, and then LDA, PBE0, ωB97M-V, Hartree–Fock, MP2 and CCSD(T) (2 atoms): 6,860 s on 32 vCPUs (Intel Xeon).", "a search of the pair's configurations, in all-electron Hartree–Fock in PySCF (2 atoms): 1,798 s on 32 vCPUs (Intel Xeon).", "all-electron r²SCAN single points without spin in PySCF, of the pair and its atoms (2 atoms): 246 s on 16 vCPUs (AMD EPYC)."]}